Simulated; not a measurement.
{"property": "capture of carriers at a defect's level", "host": "silicon", "formula": "Si", "space_group": "Fd-3m", "defect": "B on a site of Si next to In on a site of Si", "symbol": "B_Si–In_Si", "level": "(-1/-2)", "series": ["Capture at the levels of B_Si–In_Si in silicon", "Capture at the (-1/-2) level of B_Si in silicon, alone and with a neighbouring defect", "Capture at the (-1/-2) level of In_Si in silicon, alone and with a neighbouring defect"], "method": "Every value is calculated by DFT, and not measured, in our plane-wave PAW DFT code. Each is under its method's name: the screened hybrid HSE06; DD-r²SCAN, which is r²SCAN with a share of 1/ε∞ = 0.089 of unscreened exact exchange; the middle-range hybrid HISS; or plain r²SCAN, whose gap is too narrow. The cell has 216 sites, on r²SCAN's lattice, with a shifted 2×2×2 k-mesh and smooth cutoffs centred on 300 eV (HSE06 and HISS) and 360 eV (DD-r²SCAN and r²SCAN). Each charge's start came from a search of many sites, shapes and spins in r²SCAN and HSE06, on an earlier build. HSE06 relaxed those starts. To find two states that a downhill path joins, one charge's structure is then given the other charge and relaxed. Each method relaxed both states at those spins, and followed each along the line through the minima, with closed shells kept unpolarised. Lower electronic states were searched for at both minima's structures, and not at the other points. The points take a looser SCF tolerance than the default, which moved a test's energy by under 0.2 meV. Where the carrier leaves its orbital on the defect, the difference of the two curves is extended as a straight line. Levels have Kumagai and Oba's correction (Phys. Rev. B 89, 195205), and count from that method's own band edges. Cross-sections follow Alkauskas, Yan and Van de Walle (Phys. Rev. B 90, 075202), on each method's anharmonic curves. All take HSE06's electron–phonon coupling with the bands within 26 meV of the edge, uncorrected for the cell's charge, and a point charge's Sommerfeld factor at HSE06's harmonic mean mass. That analysis is by our own code. There is no spin–orbit coupling, dispersion term, vibrational entropy or narrowing of the gap by vibrations.", "lab_check": {"result": "This kind missed most of the marks that were set before it was compared with measurements. Only its levels passed. The figures are HSE06's, mostly for Si, Ge and GaN, and no gate oxide or silicon nitride was checked.", "levels": "Passed in HSE06 and DD-r²SCAN, and missed in the other two. 55 of 57 were found, and missed by 0.13 eV on average (10% of the gap), and by up to 0.67. DD-r²SCAN's missed by 0.13, HISS's by 0.18 and r²SCAN's by 0.28. Differences within a host missed by 0.14 eV, which is 90% of their mean size, though those over 0.2 eV had the right sign in 93% of pairs. The only three in oxides (Ga₂O₃ and ZnO) were all about 0.4 eV too shallow (34 to 71% of their depth). HSE06's gaps of GaN and AlN are 8% too narrow, and the other hybrids' 5 to 16% too wide. Oxides' gaps may be further off.", "relaxation_energies": "Missed. 20 were too large by 0.17 eV on average (53% of the measured mean), as an offset and not a factor, and the other hybrids' were larger still. In GaN about 0.07 eV of that comes from how the measured ones are defined. Changes within a host were good to 28%, and those over 0.1 eV had the right sign in 96% of pairs. Ten phonon energies were 37% too low, largely as they leave out the ions beyond the cell.", "light": "Missed. All 16 energies were too low, by 0.45 eV on average (17%; DD-r²SCAN's missed by 12% and HISS's by 11%) and by up to 1.3 in ZnO, though changes over 0.2 eV within a host all had the right sign. Ten widths in GaN were within 11% on average, but their order was unreliable.", "cross_sections": "Missed badly. 30 of 44 got a value. The 16 that release under three times their relaxation energy were off by a median factor of 10, and by up to 10⁵. The other 14 were off by a median factor of about 6,000, and by up to 10¹⁰ or more, nearly all too low, as were all 7 at attractive centres.", "barriers": "Missed. The cross-sections' own had a value for only 11, which missed by 0.02 eV on average, or as much as their size. Of the 16 classical barriers on the curves, 8 were under 0.1 eV, and the rest were 0.12 to 2.3 eV. So a high barrier or a small cross-section here doesn't show that the real capture is slow."}, "known_error": "A random sample, of 69 levels of 25 defects, was repeated in HSE06 in a cell about twice as large, at one k-point. In gaps over 2 eV the levels moved by 0.3% of the gap on average, the relaxation energies by 1.5% of their mean and the barriers by 5% of theirs. In narrower gaps those were 1.3%, 7% and 27%, the last mostly in a few cases. Cross-sections typically moved under twofold, but at worst by over 10⁵ (in Ge). By the later, fuller set of those repeats, about one in nine distances between the minima, and one in seven Huang–Rhys factors, moved by 10% or more. Searching 26 crossings in all coordinates changed their barriers by about 20% of their mean, and lowered 5 by over 0.1 eV. In a small cell, VASP's HSE06 repeated 172 sums of the two relaxation energies to 0.3% of their mean in the wider gaps, and to 0.5% in the narrower. In one more it ended in another electronic state, and was 55% higher. A barrier that rests on an extended curve is rough. Searching 61 defects again, with three times the random moves, found a lower state at 7 of their 183 stable charges (4%).", "definitions": "Q is the mass-weighted distance along the straight line from the higher charge's minimum (x = 0) to the lower's (x = 1). A charge's relaxation energy is its energy at the other's structure above its own minimum. Its phonon energy is from the cell's curvature along Q about that minimum, and its Huang–Rhys factor counts the phonons in its relaxation. A barrier on the curves is the least classical energy at which the two states meet, with the carrier at its band's edge. Tunnelling or a crossing off the line can make a real activation energy far lower, and a repulsive centre's field adds to it. Marcus's is (released − λ)²/4λ, for the mean relaxation energy λ, where the two are within twofold. A capture is inverted if it releases more than the final charge's relaxation energy. Light's energies are vertical ones, between the level and that band's edge. They're given where they lie in the gap and both charges keep the carrier on the defect, and don't show that it glows. A width is at half height, for a Gaussian. It takes one vibration along the line for all those in the cell, and so is narrower than they would give wherever soft and stiff ones both take part. A cross-section is for direct capture by many phonons alone, into one final structure, and is the coefficient over √(3kT/m), with the density-of-states mass. It leaves out capture through excited or hydrogen-like states, other vibrations, Auger capture and light, so a real one can be far larger. The carrier is taken to be in its band, though many oxides trap holes by themselves. A host's atom between the sites, with an empty site beside it, has sometimes just swung aside by about 1 Å, with its bonds whole. A small v is a vacancy.", "notes_with_values_in_HSE06_unless_they_name_another_method": ["Some of these results are doubtful; see the notes after them."], "band_gap_eV": {"HSE06": 1.14, "DD-r²SCAN": 1.15, "HISS": 1.42, "r²SCAN": 0.77}, "level_above_valence_band_eV": {"HSE06": 0.62, "DD-r²SCAN": 0.64, "HISS": 0.82, "r²SCAN": 0.46}, "distance_between_the_minima_u½Å": {"HSE06": 1.4, "DD-r²SCAN": 1.39, "HISS": 1.66, "r²SCAN": 1.2}, "longest_move_of_an_atom_Å": {"HSE06": 0.09, "DD-r²SCAN": 0.09, "HISS": 0.12, "r²SCAN": 0.07}, "states": [{"charge": -1, "net_spin_μB": 1, "structure_in_HSE06": "One B lies 0.34 Å from a 4-fold site of Si, with 3 Si at 2.04 Å and 1 In at 2.46 Å. One In lies on a 4-fold site of Si, with 1 B at 2.46 Å and 3 Si at 2.55 Å. Those two atoms are 2.46 Å apart.", "relaxation_energy_eV": {"HSE06": 0.14, "DD-r²SCAN": 0.13, "HISS": 0.19, "r²SCAN": 0.07}, "phonon_energy_meV": {"HSE06": 23, "DD-r²SCAN": 23, "HISS": 23, "r²SCAN": 24}, "Huang_Rhys_factor": {"HSE06": 5.9, "DD-r²SCAN": 5.7, "HISS": 8.3, "r²SCAN": 3.1}}, {"charge": -2, "net_spin_μB": 0, "structure_in_HSE06": "One B lies on a 4-fold site of Si, with 3 Si at 2.03 Å and 1 In at 2.29 Å. One In lies 0.33 Å from a 4-fold site of Si, with 1 B at 2.29 Å and 3 Si at 2.56 Å. Those two atoms are 2.29 Å apart.", "relaxation_energy_eV": {"HSE06": 0.17, "DD-r²SCAN": 0.17, "HISS": 0.23, "r²SCAN": 0.13}, "phonon_energy_meV": {"HSE06": 29, "DD-r²SCAN": 29, "HISS": 29, "r²SCAN": 29}, "Huang_Rhys_factor": {"HSE06": 6.0, "DD-r²SCAN": 5.8, "HISS": 8.0, "r²SCAN": 4.5}}], "electron_capture": {"reaction": "B_Si–In_Si(-1) + e⁻ → B_Si–In_Si(-2)", "centre": "repulsive", "energy_released_eV": {"HSE06": 0.52, "DD-r²SCAN": 0.51, "HISS": 0.6, "r²SCAN": 0.31}, "barrier_on_the_curves_eV": {"HSE06": 0.15, "DD-r²SCAN": 0.15, "HISS": 0.13, "r²SCAN": 0.05}, "Marcus's_barrier_eV": {"HSE06": 0.21, "DD-r²SCAN": 0.21, "HISS": 0.18, "r²SCAN": 0.11}, "emitted_light_eV": {"HSE06": 0.35, "DD-r²SCAN": 0.34, "HISS": 0.37, "r²SCAN": 0.18}, "its_width_at_0_K_eV": {"HSE06": 0.16, "DD-r²SCAN": 0.16, "HISS": 0.18, "r²SCAN": 0.14}, "absorbed_light_that_frees_the_carrier_eV": {"HSE06": 0.66, "DD-r²SCAN": 0.64, "HISS": 0.79, "r²SCAN": 0.38}, "doubts_on_the_cross_section": "In HSE06 the capture releases over three times its relaxation energy, where one vibration gives far too little, and other routes usually take over.", "direct_multiphonon_cross_section_at_300_K_cm²": {"HSE06": 2.9e-19, "DD-r²SCAN": 3.2e-19, "HISS": 5e-19, "r²SCAN": 3.5e-18}, "its_range_among_the_hybrids_in_decades": 0.2, "in_HSE06": {"coupling_eV_per_u½Å": 0.0043, "coupling_taken_at": "B_Si–In_Si(-2)", "Sommerfeld_factor_at_300_K": 0.034, "coefficient_at_300_K_cm³_per_s": 6.1e-12, "cross_section_cm²": {"150 K": 1.2e-20, "450 K": 1.4e-18}, "its_activation_energy_near_300_K_eV": 0.11}}, "hole_capture": {"reaction": "B_Si–In_Si(-2) + h⁺ → B_Si–In_Si(-1)", "centre": "attractive", "energy_released_eV": {"HSE06": 0.62, "DD-r²SCAN": 0.64, "HISS": 0.82, "r²SCAN": 0.46}, "barrier_rests_on_an_extended_curve_in": "HSE06, DD-r²SCAN, HISS and r²SCAN", "barrier_on_the_curves_eV": {"HSE06": 0.72, "DD-r²SCAN": 0.88, "HISS": 0.94}, "Marcus's_barrier_eV": {"HSE06": 0.35, "DD-r²SCAN": 0.4, "HISS": 0.45, "r²SCAN": 0.33}, "emitted_light_eV": {"HSE06": 0.48, "DD-r²SCAN": 0.51, "HISS": 0.63, "r²SCAN": 0.39}, "its_width_at_0_K_eV": {"HSE06": 0.13, "DD-r²SCAN": 0.13, "HISS": 0.15, "r²SCAN": 0.07}, "absorbed_light_that_frees_the_carrier_eV": {"HSE06": 0.79, "DD-r²SCAN": 0.81, "HISS": 1.05, "r²SCAN": 0.59}, "doubts_on_the_cross_section": "In HSE06 the capture releases over three times its relaxation energy, where one vibration gives far too little, and other routes usually take over. An attractive centre often captures much faster through its hydrogen-like states.", "direct_multiphonon_cross_section_at_300_K_cm²": {"HSE06": 3.1e-18, "DD-r²SCAN": 5.2e-19, "HISS": 8.8e-20}, "its_range_among_the_hybrids_in_decades": 1.5, "in_HSE06": {"coupling_eV_per_u½Å": 0.045, "coupling_taken_at": "B_Si–In_Si(-1)", "Sommerfeld_factor_at_300_K": 14.0, "coefficient_at_300_K_cm³_per_s": 4.8e-11, "cross_section_cm²": {"150 K": 3.5e-19, "450 K": 1.9e-17}, "its_activation_energy_near_300_K_eV": 0.11}}, "agreement_between_methods": {"the_level_lies": {"in the gap's upper half": "HSE06, DD-r²SCAN, HISS and r²SCAN"}, "the_lower_barrier_on_the_curves_is": {"the electron's": "HSE06, DD-r²SCAN, HISS and r²SCAN"}, "the_electron's_capture_is": {"inverted": "HSE06, DD-r²SCAN, HISS and r²SCAN"}, "the_hole's_capture_is": {"inverted": "HSE06, DD-r²SCAN, HISS and r²SCAN"}, "range_of_λ_among_the_hybrids_as_percent_of_its_mean": 35}, "atoms_in_HSE06": {"orbital_that_takes_the_carrier": "By Löwdin's projections at x = 0.5 and one k-point, which can make like atoms differ, it has 24% on B1 (mostly p) and 15% on In1 (mostly p), and 11% on the half of the atoms that is furthest from the defect.", "bonds_and_near_distances_that_change_most_Å_from_-1_to_-2": ["B1–In1 2.463 → 2.287", "Si8–Si2 2.388 → 2.366", "Si9–Si1 2.388 → 2.366", "Si3–Si7 2.388 → 2.366", "Si10–Si5 2.353 → 2.338", "Si4–Si11 2.353 → 2.338"], "columns": "atom | place at x = 0, in Å from the defect's middle | move to x = 1, in Å | moments at x = 0 and 1, in μB", "nearest_atoms": ["B1 | -0.71 0.71 0.71 | 0.05 -0.05 -0.05 | 0.23 0.00", "In1 | 0.71 -0.71 -0.71 | -0.05 0.05 0.05 | 0.15 0.00", "Si1 | -1.75 -0.70 1.75 | 0.00 0.04 0.00 | 0.04 0.00", "Si2 | -1.75 1.75 -0.70 | 0.00 0.00 0.04 | 0.04 0.00", "Si3 | 0.70 1.75 1.75 | -0.05 0.00 0.00 | 0.04 0.00", "Si4 | 2.25 -2.25 0.62 | 0.00 0.00 -0.06 | 0.02 0.00", "Si5 | 2.25 0.62 -2.25 | 0.00 -0.06 0.00 | 0.02 0.00", "Si6 | -0.62 -2.25 -2.25 | 0.06 0.00 0.00 | 0.02 0.00", "Si7 | -0.50 3.21 3.21 | 0.01 0.01 0.01 | 0.04 0.00", "Si8 | -3.21 3.21 0.50 | 0.00 0.00 -0.01 | 0.04 0.00", "Si9 | -3.21 0.50 3.21 | 0.00 -0.01 0.01 | 0.04 0.00", "Si10 | 3.56 -0.83 -3.56 | 0.01 0.00 -0.01 | 0.02 0.00", "Si11 | 3.56 -3.56 -0.83 | 0.01 -0.01 -0.01 | 0.02 0.00"]}, "curves_in_HSE06": {"columns": "x | Q in u½Å | the cell's energy in eV above its own minimum, of B_Si–In_Si(-1) | of B_Si–In_Si(-2). Brackets mark a point that the curve leaves out, as one charge's electrons are changing their state there or before it, and a dash one that wasn't obtained.", "points": ["-4.93 | -6.93 | 2.575 | –", "-3.51 | -4.94 | 1.380 | (2.412)", "-2.23 | -3.13 | 0.581 | 1.405", "-1.03 | -1.44 | 0.130 | 0.626", "0.00 | 0.00 | 0.000 | 0.171", "0.25 | 0.35 | 0.008 | 0.099", "0.50 | 0.70 | 0.033 | 0.046", "0.75 | 1.05 | 0.076 | 0.012", "1.00 | 1.40 | 0.138 | 0.000", "1.87 | 2.63 | (0.388) | 0.168", "2.61 | 3.67 | – | 0.647", "3.27 | 4.59 | – | 1.450", "3.89 | 5.46 | – | 2.658"]}, "host_crystal": {"primitive_cell_Å": ["0.0000 2.7221 -2.7221", "-2.7221 -2.7221 0.0000", "0.0000 2.7221 2.7221"], "supercell_matrix": [[-3, -6, -3], [-3, 0, 3], [-3, 0, -3]], "nearest_image_Å": 16.3, "means_over_directions_in_HSE06": {"optical_permittivity": 11.22, "static_permittivity": 11.2}, "masses_of_one_band_and_valley_in_HSE06": {"electron": {"density_of_states": 0.32, "harmonic_mean": 0.26}, "hole": {"density_of_states": 0.57, "harmonic_mean": 0.22}}}, "notes_on_the_results": {"notes_with_values_in_HSE06_unless_they_name_another_method": ["In the search for starts this pair at -2 lay above its separated parts at every Fermi level, so there it isn't bound, and would last only while they can't move."]}, "run_times": ["HSE06 relaxation and search for lower electronic states in our DFT code, 3 runs (216 atoms): 24 to 31 s each on one H200.", "HSE06 in our DFT code: both charges' relaxations, the points of both curves, and the searches for lower electronic states (216 atoms): 218 s on one H200.", "HSE06 relaxation of the perfect supercell, and band edges in the primitive cell, in our DFT code (216 atoms): 23 s on one H200.", "HSE06 electron–phonon couplings with the band edges in our DFT code (216 atoms): 196 s on one H200.", "DD-r²SCAN in our DFT code: both charges' relaxations, the points of both curves, and the searches for lower electronic states (216 atoms): 363 s on one H200.", "DD-r²SCAN relaxation of the perfect supercell, and band edges in the primitive cell, in our DFT code (216 atoms): 19 s on one H200.", "HISS in our DFT code: both charges' relaxations, the points of both curves, and the searches for lower electronic states (216 atoms): 249 s on one H200.", "HISS relaxation of the perfect supercell, and band edges in the primitive cell, in our DFT code (216 atoms): 29 s on one H100.", "r²SCAN in our DFT code: both charges' relaxations, the points of both curves, and the searches for lower electronic states (216 atoms): 2,128 s on 32 vCPUs (Intel Xeon).", "r²SCAN relaxation of the perfect supercell, and band edges in the primitive cell, in our DFT code (216 atoms): 34 s on 32 vCPUs (AMD EPYC)."]}